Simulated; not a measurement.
{"formula": "BiTeO4", "space_group": "Cc", "property": "large polarons", "method": {"name": "r²SCAN, by Fröhlich's model and Feynman's solution of it, from the band masses, the Born charges and the vibrations at Γ", "program": "dft", "known_error": "In our tests on six simple semiconductors and halides, the electrons' coupling lay within 20% of the value that follows from measurements in five (listed by Devreese, arXiv:cond-mat/0004497) and was half of it in CuCl (whose measured phonon we took from memory), and holes, edges of d or f bands and compounds of Pb, Bi or Po weren't tested."}, "notes": ["Spin–orbit coupling is left out. Where an edge is made of the levels of Bi or Te, other than s levels, it can change that carrier's mass severalfold, and the other values change with the mass.", "Masses are in electron masses, at the polar phonons' energy from each band edge, and α is the Fröhlich coupling. The model leaves out short-range forces, which can trap a carrier whatever its α.", "Here k is in the reciprocal vectors of the cell that is given.", "The remaining notes are on the crystal's structure and ground state.", "With spin–orbit coupling a gap in r²SCAN is usually too narrow, so it needn't be nearer the real one than the gap without."], "values": {"electron_frohlich_coupling": 2.62, "electron_polaron_binding_meV": 144, "electron_polaron_mass_m_e": 1.7, "hole_frohlich_coupling": 3.64, "hole_polaron_binding_meV": 202, "hole_polaron_mass_m_e": null, "mean_longitudinal_polar_phonon_meV": 53}, "structure": {"cell": {"a": 12.84, "b": 5.606, "c": 10.297, "beta": 114.69}, "sites": [["Bi", "4a", 0, 0.0352, 0], ["Bi", "4a", 0.2248, 0.4554, 0.5849], ["Te", "4a", 0.0027, 0.4919, 0.239], ["Te", "4a", 0.2727, 0.0803, 0.8569], ["O", "4a", 0.0747, 0.2796, 0.4003], ["O", "4a", 0.1034, 0.2648, 0.8593], ["O", "4a", 0.1056, 0.3786, 0.16], ["O", "4a", 0.1845, 0.101, 0.6517], ["O", "4a", 0.3165, 0.3961, 0.8394], ["O", "4a", 0.3933, 0.0912, 0.3226], ["O", "4a", 0.4032, 0.2546, 0.626], ["O", "4a", 0.4291, 0.2161, 0.0873]], "relaxed_in": "r²SCAN", "starting_structure": "a calculated one from the Materials Project"}, "ground_state": {"method": "r²SCAN", "program": "dft", "energy_above_hull_meV_per_atom": 0, "magnetic_order": "none"}, "notes_on_the_results": {"notes": ["ε∞ is 5.27 and ε₀ is 34.3, and 1/ε∞ − 1/ε₀, as a mean over directions, is 0.159. The longitudinal polar modes that screen most lie between 23 and 90 meV. One mean stands for them only roughly.", "Electrons, at the zone-boundary point k = (1, 0, 0): the conductivity mass is 0.90, and α uses ⟨√m⟩² = 0.96. Summed over the polar modes, α is 2.62, and with a mean phonon of 53 meV the length √(ħ/2mω) is 8.7 Å. The polaron is bound by 144 meV, and its mass is 1.7. With the band's anisotropy, the coupling adds to the polaron's mass, to first order, as α = 3.14 would in a round band. By direction and band, the masses run from about 0.39 to 1.8 or more, so one mass stands for them only roughly. Another valley at the zone-boundary point k = (0.5, 0.5, −0.5), 0.11 eV further from the gap, is left out.", "Holes, at the zone-boundary point k = (0.5, 0.5, −0.5): the conductivity mass is 1.5, and α uses ⟨√m⟩² = 1.9. Summed over the polar modes, α is 3.64, and with a mean phonon of 53 meV the length √(ħ/2mω) is 6.2 Å. The polaron is bound by 202 meV, and its mass is 5.0. With the band's anisotropy, the coupling adds to the polaron's mass, to first order, as α = 5.31 would in a round band. By direction and band, the masses run from about 0.49 to 8.2 or more, so one mass stands for them only roughly. The band is no ellipsoid, and by a rough estimate its warping could change the polaron's mass by over a fifth. So the polaron's mass counts as no value. Another valley at a point near k = (0, 0.24, 0), 0.06 eV further from the gap, is left out.", "Each band within 0.12 eV of an edge is calculated out to 0.4 Å⁻¹ from it, and interpolated smoothly between the calculated directions. The conductivity mass is from the carriers' mean squared speed in those bands, by Boltzmann's weights. Their kT is set to two fifths of the phonons' energy, so that a parabolic band's current would be carried at that energy.", "For the coupling and the range of masses, a band is taken as a parabola in each direction, which understates α and the polaron's mass where it flattens further out. Where it doesn't reach the phonons' energy, the parabola is fitted where it comes nearest to that, and is rough. In the coupling, a split-off band counts by its Boltzmann factor at 300 K, or is left out if it's over 0.04 eV away and flat in some direction. A polaron's mass is the conductivity mass times the factor that Feynman's whole solution gives for the ellipsoid that best fits its band.", "The remaining notes are on the crystal's structure and ground state.", "Without spin–orbit coupling, a wide gap in r²SCAN of an oxide of Bi is typically within about 10% of the measured edge of absorption."]}, "run_times": {"this_property": ["r²SCAN DFPT Γ-point phonons, permittivity and Born charges with their ground state (24 atoms, 30 k-points, further k-points of its own for the field's response): 6 s on one H100 GPU.", "r²SCAN single point with band energies, 2 runs (24 atoms, 30 k-points): 46 s (bands at 105 k-points) and 66 s (bands at 189 k-points) on 16 vCPUs (AMD EPYC).", "r²SCAN single point with band energies, 5 runs (24 atoms, 30 k-points): from 28 s (bands at 7 k-points) to 38 s (bands at 15 k-points) on 4 vCPUs (AMD EPYC), summing to 2.5 min.", "r²SCAN single point with band energies (24 atoms, 30 k-points, bands at 190 k-points): 4.6 min on 4 vCPUs (Intel Xeon).", "Together these used 59 vCPU-minutes and 6 s of an H100."]}}